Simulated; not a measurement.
{"formula": "BaMn2As2", "space_group": "I4/mmm", "property": "sound speeds, the Debye temperature, and rough estimates of the thermal conductivity", "method": {"name": "Christoffel's equation for sound, starting from the crystal as relaxed in r²SCAN+rVV10", "program": "dft", "run_in": "r²SCAN+rVV10", "by_quantity": ["Debye temperature, longitudinal speed of sound, transverse speed of sound: r²SCAN+rVV10, from the elastic constants"], "in_general": "The elastic constants, from strained cells in the ground state's own method, give the speeds and the Debye temperature. Cahill's model gives the conductivity of a glass, and Slack's formula a rough one for the crystal, with no scattering calculated and the anharmonicity guessed from Poisson's ratio. In our test on 51 measured crystals, with r²SCAN's elastic constants, Slack's was typically off by a factor of 2.6, either way. The ground state's own program gives the stresses. Our own scripts fit the elastic constants to them, and apply the published formulas."}, "values": {"longitudinal_sound_speed_of_a_polycrystal_in_km/s": 4.07, "shear_sound_speed_of_a_polycrystal_in_km/s": 2.36, "Debye_mean_of_the_sound_speeds_in_km/s": 2.6, "highest_sound_speed_in_any_direction_in_km/s": 4.44, "lowest_sound_speed_in_any_direction_in_km/s": 2.17, "acoustic_impedance_of_a_polycrystal_in_MRayl": 23.4, "Debye_temperature_from_the_elastic_constants_in_K": 272, "least_lattice_thermal_conductivity_at_300_K_by_Cahill's_model_in_W/(m_K)": 0.57, "lattice_thermal_conductivity_at_300_K_by_Slack's_formula_in_W/(m_K)": 7.5}, "structure": {"cell": {"a": 4.138, "c": 13.383}, "sites": [["Ba", "2a", 0, 0, 0], ["Mn", "4d", 0, 0.5, 0.25], ["As", "4e", 0, 0, 0.3601]], "relaxed_in": "r²SCAN+rVV10", "starting_structure": "a calculated one from the Materials Project"}, "notes_on_the_results": {"notes": ["Sound, from the elastic constants by the DFT code's r²SCAN+rVV10: in a polycrystal 4.07 km/s lengthwise and 2.36 in shear, from a bulk modulus of 52.6 GPa, a shear modulus of 32.0 GPa and a density of 5.75 g/cm³. Its acoustic impedance is 23.4 MRayl.", "The three waves' speeds in km/s are 4.44, 2.44 and 2.17 along a; 3.80, 2.17 and 2.17 along c. Over all directions they range from 2.17 to 4.44.", "Debye temperature: 272 K, from a mean speed of 2.60 km/s, which is over the single crystal's directions and weights the slowest waves most.", "Cahill's model gives 0.57 W/(m K) at 300 K for the conductivity that its lattice would have as a glass, which is roughly the least that it could have.", "Slack's formula gives 7.5 W/(m K) at 300 K, for 5 atoms in the primitive cell and a Grüneisen parameter of 1.49, which is only guessed from Poisson's ratio, 0.25. No scattering of phonons was calculated."]}, "run_times": {"this_calculation": ["r²SCAN+rVV10 relaxation in a fixed cell for the elastic constants, 5 runs (5 atoms, 512 k-points, spin-polarised): from 15 s (1 step) to 40 s (3 steps) on 16 vCPUs, summing to 2.2 min."]}}